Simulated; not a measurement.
{"formula": "ScFe2", "space_group": "P6_3/mmc", "property": "cell", "units": {"volume": "Å³ per atom", "a": "Å", "c": "Å"}, "notes": ["A calculated cell leaves out zero-point and thermal expansion, unless its method names them.", "The starting structure is a calculated one from the Materials Project, with 12 atoms in the primitive cell.", "Each ground state has the lowest of a few collinear magnetic orders, which needn't be the real crystal's.", "A method without structure_from relaxed the crystal itself. Its time sums all of its runs on this crystal, with any search of magnetic orders. A method with structure_from starts from that ground state, whose runs its time leaves out, and so does one with relaxed_again_from, which then relaxes the crystal by its own method. Runs on elements and free atoms, which many crystals share, are mostly left out too. Machines differ, so like runs' times can differ severalfold. K-points are counted before symmetry."], "calculated": {"learned potentials": [{"method": "MACE-MPA-0 (a learned potential that was trained on PBE), at its own relaxed structure and not DFT's", "program": "UPET 0.3.1; MACE 0.3.16; ASE 3.30", "calculation": "a look by learned potentials", "values": {"volume": 14.36}, "vCPU_hours": 0.43, "longest_run": "The learned potentials MACE-MPA-0, PET-MAD, PET-OMat and PET-OMATPES, relaxation in each (32 atoms): 46 s on 4 vCPUs (AMD EPYC)", "time_is_shared_with": ["PET-OMATPES", "PET-OMat"]}, {"method": "PET-OMat (a learned potential that was trained on PBE), at its own relaxed structure and not DFT's", "program": "UPET 0.3.1; MACE 0.3.16; ASE 3.30", "calculation": "a look by learned potentials", "values": {"volume": 14.06}, "vCPU_hours": 0.43, "longest_run": "The learned potentials MACE-MPA-0, PET-MAD, PET-OMat and PET-OMATPES, relaxation in each (32 atoms): 46 s on 4 vCPUs (AMD EPYC)", "time_is_shared_with": ["PET-OMATPES", "MACE-MPA-0"]}, {"method": "PET-OMATPES (a learned potential that was trained on r²SCAN), at its own relaxed structure and not DFT's", "program": "UPET 0.3.1; MACE 0.3.16; ASE 3.30", "calculation": "a look by learned potentials", "values": {"volume": 14.62}, "vCPU_hours": 0.43, "longest_run": "The learned potentials MACE-MPA-0, PET-MAD, PET-OMat and PET-OMATPES, relaxation in each (32 atoms): 46 s on 4 vCPUs (AMD EPYC)", "time_is_shared_with": ["PET-OMat", "MACE-MPA-0"]}], "the local density approximation": [{"method": "LDA", "program": "our DFT code", "values": {"volume": 12.66, "a": 4.745, "c": 7.792}, "magnetic_order": "ferromagnetic", "vCPU_hours": 7.9, "longest_run": "Our DFT code, LDA single point (24 atoms, 160 k-points, spin-polarised, light settings): 6.0 min on 16 vCPUs (AMD EPYC)"}], "GGAs": [{"method": "AM05", "program": "VASP 6.6.1", "values": {"volume": 13.26, "a": 4.819, "c": 7.91}, "magnetic_order": "ferromagnetic"}, {"method": "BLYP", "program": "our DFT code", "values": {"volume": 14.45, "a": 4.963, "c": 8.13}, "magnetic_order": "ferromagnetic", "vCPU_hours": 6.0, "longest_run": "Our DFT code, BLYP single point (12 atoms, 245 k-points, spin-polarised, light settings): 5.8 min on 16 vCPUs (Intel Xeon)"}, {"method": "PBE", "program": "VASP 6.6.1", "values": {"volume": 13.98, "a": 4.904, "c": 8.058}, "magnetic_order": "ferromagnetic"}, {"method": "PBE", "program": "our DFT code", "values": {"volume": 14.01, "a": 4.91, "c": 8.055}, "magnetic_order": "ferromagnetic", "vCPU_hours": 4.2, "longest_run": "Our DFT code, PBE single point (12 atoms, 245 k-points, spin-polarised, light settings): 4.2 min on 16 vCPUs (AMD EPYC)"}, {"method": "PBEsol", "program": "our DFT code", "values": {"volume": 13.28, "a": 4.822, "c": 7.915}, "magnetic_order": "ferromagnetic", "vCPU_hours": 9.8, "longest_run": "Our DFT code, PBEsol single point (24 atoms, 160 k-points, spin-polarised, light settings): 16 min on 16 vCPUs (Intel Xeon)"}, {"method": "PBEsol", "program": "VASP 6.6.1", "values": {"volume": 13.28, "a": 4.822, "c": 7.915}, "magnetic_order": "ferromagnetic"}, {"method": "revPBE", "program": "our DFT code", "values": {"volume": 14.44, "a": 4.962, "c": 8.129}, "magnetic_order": "ferromagnetic", "vCPU_hours": 7.8, "longest_run": "Our DFT code, revPBE single point (24 atoms, 120 k-points, spin-polarised, light settings): 5.0 min on 16 vCPUs (AMD EPYC)"}, {"method": "RPBE", "program": "our DFT code", "values": {"volume": 14.63, "a": 4.984, "c": 8.159}, "magnetic_order": "ferromagnetic", "vCPU_hours": 7.9, "longest_run": "Our DFT code, RPBE single point (24 atoms, 120 k-points, spin-polarised, light settings): 9.2 min on 16 vCPUs (AMD EPYC)"}], "GGAs with dispersion forces": [{"method": "BEEF-vdW", "program": "VASP 6.6.1", "values": {"volume": 14.49, "a": 4.974, "c": 8.114}, "magnetic_order": "ferrimagnetic"}, {"method": "optB86b-vdW", "program": "VASP 6.6.1", "values": {"volume": 13.54, "a": 4.852, "c": 7.967}, "magnetic_order": "ferromagnetic"}, {"method": "optB88-vdW", "program": "VASP 6.6.1", "values": {"volume": 13.72, "a": 4.874, "c": 8.003}, "magnetic_order": "ferromagnetic"}, {"method": "PBE+D3", "program": "our DFT code", "values": {"volume": 13.49, "a": 4.848, "c": 7.957}, "magnetic_order": "ferromagnetic", "vCPU_hours": 7.4, "longest_run": "Our DFT code, PBE+D3 single point (24 atoms, 160 k-points, spin-polarised, light settings): 6.5 min on 16 vCPUs (AMD EPYC)"}, {"method": "rev-vdW-DF2", "program": "VASP 6.6.1", "values": {"volume": 13.57, "a": 4.856, "c": 7.975}, "magnetic_order": "ferromagnetic"}, {"method": "revPBE+D3", "program": "our DFT code", "values": {"volume": 13.41, "a": 4.838, "c": 7.94}, "magnetic_order": "ferromagnetic", "vCPU_hours": 9.5, "longest_run": "Our DFT code, revPBE+D3 single point (24 atoms, 160 k-points, spin-polarised, light settings): 7.2 min on 16 vCPUs (Intel Xeon)"}, {"method": "rVV10", "program": "VASP 6.6.1", "values": {"volume": 14.04, "a": 4.912, "c": 8.066}, "magnetic_order": "ferromagnetic"}, {"method": "vdW-DF-cx", "program": "VASP 6.6.1", "values": {"volume": 13.39, "a": 4.834, "c": 7.937}, "magnetic_order": "ferromagnetic"}, {"method": "vdW-DF2", "program": "VASP 6.6.1", "values": {"volume": 14.75, "a": 4.996, "c": 8.19}, "magnetic_order": "ferromagnetic"}, {"method": "vdW-DF3-opt2", "program": "VASP 6.6.1", "values": {"volume": 13.5, "a": 4.847, "c": 7.961}, "magnetic_order": "ferromagnetic"}], "meta-GGAs": [{"method": "LAK", "program": "VASP 6.6.1", "values": {"volume": 15.89, "a": 5.118, "c": 8.404}, "magnetic_order": "ferrimagnetic"}, {"method": "MS2", "program": "VASP 6.6.1", "notes": ["In our tests on magnetic metals, MS2's runs in VASP on one structure settled in states up to 0.17 eV per atom apart."], "values": {"volume": 13.84, "a": 4.904, "c": 7.975}, "magnetic_order": "ferromagnetic"}, {"method": "revTPSS", "program": "VASP 6.6.1", "values": {"volume": 13.51, "a": 4.851, "c": 7.956}, "magnetic_order": "ferromagnetic"}, {"method": "r²SCAN", "program": "our DFT code", "values": {"volume": 14.61, "a": 4.989, "c": 8.134}, "magnetic_order": "ferrimagnetic", "vCPU_hours": 2.2, "longest_run": "Our DFT code, r²SCAN single point (12 atoms, 245 k-points, spin-polarised, light settings): 80 s on 4 vCPUs (AMD EPYC)"}, {"method": "r²SCAN", "program": "VASP 6.6.1", "values": {"volume": 14.57, "a": 4.984, "c": 8.129}, "magnetic_order": "ferrimagnetic"}, {"method": "r²SCAN", "program": "ABINIT 10.8.3", "values": {"volume": 14.61, "a": 4.988, "c": 8.134}, "magnetic_order": "ferrimagnetic"}, {"method": "r²SCAN+D3", "program": "our DFT code", "values": {"volume": 14.34, "a": 4.958, "c": 8.086}, "magnetic_order": "ferrimagnetic", "vCPU_hours": 2.2, "longest_run": "Our DFT code, r²SCAN+D3 single point (24 atoms, 120 k-points, spin-polarised, light settings): 83 s on 16 vCPUs (Intel Xeon)"}, {"method": "r²SCAN+D4", "program": "our DFT code", "values": {"volume": 14.46, "a": 4.972, "c": 8.108}, "magnetic_order": "ferrimagnetic", "vCPU_hours": 2.2, "longest_run": "Our DFT code, r²SCAN+D4 single point (24 atoms, 120 k-points, spin-polarised, light settings): 87 s on 16 vCPUs (Intel Xeon)"}, {"method": "r²SCAN+rVV10", "program": "our DFT code", "values": {"volume": 14.43, "a": 4.968, "c": 8.102}, "magnetic_order": "ferrimagnetic", "vCPU_hours": 1.9, "longest_run": "Our DFT code, r²SCAN+rVV10 relaxation (24 atoms, 128 k-points, spin-polarised, 7 steps): 98 s on 16 vCPUs (AMD EPYC)"}], "hybrid functionals": [{"method": "B3LYP", "program": "our DFT code", "values": {"volume": 15.57, "a": 5.141, "c": 8.164}, "magnetic_order": "ferrimagnetic", "vCPU_hours": 75, "longest_run": "Our DFT code, B3LYP relaxation (24 atoms, 54 k-points, spin-polarised, 6 steps): 61 min on 32 vCPUs (AMD EPYC)"}, {"method": "HSE06", "program": "our DFT code", "values": {"volume": 15.76, "a": 5.139, "c": 8.268}, "magnetic_order": "ferrimagnetic", "vCPU_hours": 48, "longest_run": "Our DFT code, HSE06 relaxation (24 atoms, 54 k-points, spin-polarised, 6 steps): 46 min on 32 vCPUs (AMD EPYC)"}, {"method": "HSE06+D3", "program": "our DFT code", "values": {"volume": 14.88, "a": 5.044, "c": 8.104}, "magnetic_order": "ferrimagnetic", "vCPU_hours": 33, "longest_run": "Our DFT code, HSE06+D3 relaxation (24 atoms, 54 k-points, spin-polarised, 6 steps): 25 min on 32 vCPUs (AMD EPYC)"}, {"method": "HSEsol", "program": "our DFT code", "values": {"volume": 15.05, "a": 5.063, "c": 8.135}, "magnetic_order": "ferrimagnetic", "vCPU_hours": 36, "longest_run": "Our DFT code, HSEsol relaxation (24 atoms, 54 k-points, spin-polarised, 7 steps): 30 min on 32 vCPUs (AMD EPYC)"}, {"method": "PBE0", "program": "our DFT code", "values": {"volume": 15.58, "a": 5.128, "c": 8.206}, "magnetic_order": "ferrimagnetic", "vCPU_hours": 77, "longest_run": "Our DFT code, PBE0 relaxation (24 atoms, 54 k-points, spin-polarised, 5 steps): 63 min on 32 vCPUs (Intel Xeon)"}, {"method": "r²SCAN0", "program": "our DFT code", "values": {"volume": 15.86, "a": 5.149, "c": 8.286}, "magnetic_order": "ferrimagnetic", "vCPU_hours": 106, "longest_run": "Our DFT code, r²SCAN0 relaxation (24 atoms, 54 k-points, spin-polarised, 9 steps): 1.9 h on 32 vCPUs (AMD EPYC)"}, {"method": "r²SCANh", "program": "our DFT code", "values": {"volume": 15.22, "a": 5.074, "c": 8.191}, "magnetic_order": "ferrimagnetic", "vCPU_hours": 51, "longest_run": "Our DFT code, r²SCANh relaxation (24 atoms, 54 k-points, spin-polarised, 6 steps): 47 min on 32 vCPUs (Intel Xeon)"}]}, "without_a_value": [{"methods": ["PBE+U in our DFT code"], "why": "Our set-up doesn't run it: PBE+U's Hubbard U and elements' energies were fitted to oxides, and don't hold in an alloy."}, {"methods": ["SCAN in VASP"], "why": "Our set-up doesn't run it."}, {"methods": ["r²SCAN-L in VASP"], "why": "Our set-up doesn't run it."}, {"methods": ["OFR2 in VASP"], "why": "Our set-up doesn't run it."}]}